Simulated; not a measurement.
{"formula": "Ba2TiS4", "space_group": "Pnma", "property": "point defect", "of": {"defect": "F on S's site", "site": ["S", "4c", 0.1927, 0.25, 0.4009]}, "method": {"name": "r²SCAN+rVV10 supercell at one k-point, searched from several starting structures in PBEsol, corrected for its size, and set against HSE06's band edges", "program": "VASP 6.6.1, with our DFT code for the band edges and the permittivity, and pydefect 0.10.1 for the correction"}, "notes": ["Charges from +1 to −1 were calculated, in a supercell of 56 atoms whose images lie 11.4 Å apart. There, at one mean-value k-point, away from Γ, VASP relaxed 13 defect structures with PBEsol, and then, with r²SCAN+rVV10, the best at each charge that the defect held. A relaxation stops, often at its first step in the second functional, once it is predicted to gain under 4 meV more in the first or 8 meV in the second, and that gain is counted. One that runs out of steps may have up to 50 meV left. The size correction (after Kumagai and Oba) uses a static permittivity of 12 to 20 by axis. Of three sites it is on the one that is lowest at a charge of +1, by 0.03 and 0.20 eV in PBEsol. Its other charges were started only there, and on another site its levels may differ.", "The remaining notes are on the crystal's structure and ground state.", "The gap in r²SCAN+rVV10 is typically 20 to 30% too narrow, by our tests."], "caution": "Some of these results are doubtful; see the notes after them.", "values": {"host_band_gap_eV": 2.96, "stable_charges": [1, 0], "further_charges_may_be_stable": true, "transition_levels": [{"charges": "+1/0", "above_valence_band_eV": 2.4, "below_conduction_band_eV": 0.56, "kind": "electron localised at the defect"}], "formation_energy_with_fermi_level_at_valence_band_top_eV": {"+1": -0.98, "0": 1.42, "-1": 5.3}, "formation_energy_with_fermi_level_in_mid_gap_eV": 0.5, "growth_for_these_energies": {"favours_the_defect": "most", "chemical_potentials_from_elements_at_0_K_eV": {"F": -4.31, "S": -0.96}, "in_equilibrium_with": ["solid Ba₃TiS₅ from the Materials Project", "solid Ba₆Ti₅S₁₅F (structure by analogy)"]}, "unpaired_electrons": {"+1": 0, "0": 1}, "capture_of_a_carrier": {"charge_before": 0, "captures": "hole", "zero_phonon_line_eV": 2.4, "relaxation_energy_eV": 0.54, "mean_phonon_energy_meV": 38, "huang_rhys_factor": 14.3, "classical_barrier_to_nonradiative_capture_eV": 1.57, "emission_peak_if_radiative_eV": 1.85, "emission_width_at_300_K_eV": 0.43}}, "structure": {"cell": {"a": 9.083, "b": 6.815, "c": 12.329}, "sites": [["Ba", "4c", 0.0246, 0.25, 0.1734], ["Ba", "4c", 0.367, 0.25, 0.9168], ["Ti", "4c", 0.2721, 0.25, 0.5737], ["S", "4c", 0.0187, 0.25, 0.9067], ["S", "4c", 0.1927, 0.25, 0.4009], ["S", "8d", 0.1672, 0.5096, 0.6503]], "relaxed_in": "r²SCAN+rVV10", "starting_structure": "a measured one from the Crystallography Open Database"}, "ground_state": {"method": "r²SCAN+rVV10", "program": "our DFT code", "energy_above_hull_meV_per_atom": 0, "magnetic_order": "none"}, "notes_on_the_results": {"notes": ["Aligned by the mean electrostatic potential, HSE06's valence-band top lies 0.33 eV below r²SCAN+rVV10's, and its conduction-band bottom 0.26 eV above r²SCAN+rVV10's, whose gap is 2.37 eV with the supercell's settings. Unless it is said below, a deep level stays put while those edges move, so its depth changes by that edge's shift.", "At the level (+1/0) the electron is localised on a single Ti (one with 1 F and 3 S neighbours). Its energy is taken from the orbital that it fills, in the distorted cell with that orbital empty, since r²SCAN would spread it out, and moves with the conduction-band bottom from r²SCAN to HSE06. It isn't known whether the defect can turn negative, since no starting structure put a second electron into the first one's distortion.", "At a charge of +1, it has 1 Ti at 1.88 Å and 1 Ba at 2.71 Å, where S had 1 Ti at 2.25 Å and 2 Ba at 3.15 to 3.19 Å (of which 1 Ba is now 3.54 Å away), and lies 0.5 Å off the site. At a charge of 0 the defect has the localised electron. 83% of its orbital is on one Ti. The Ti's bond to F, of 1.88 Å, lengthens by 0.07 Å, and its 3 bonds to S, of 2.21 Å, lengthen by 0.07 Å.", "At a charge of 0 the defect can capture a hole from the valence-band top, which frees 2.40 eV. The atoms then move, by 3.7 amu^½ Å in mass-weighted distance, and give 0.54 eV to phonons, so the emission peaks at 1.85 eV. Of that relaxation, 0.19 eV is the correction for the cell's size, mostly for the ions' polarisation beyond it. The motion and its forces are only those within the cell. By the forces that set off that motion, the phonons' mean energy is 38 meV, and so the Huang–Rhys factor is 14. That makes the band 0.34 eV wide at half its height in the cold, and 0.43 eV at 300 K. The two states' parabolas cross 1.6 eV up, which is the classical barrier to capture without light. Any error in HSE06's gap passes into these energies. Stiff modes rule the phonons' mean energy, so the Huang–Rhys factor is a lower bound. The hole is taken from its band's edge, though by this method it first traps itself in this crystal, by perhaps 0.19 eV, which would lower the zero-phonon line by as much. In our tests in GaN, this method's emission peaks were 0.15 to 0.9 eV too low.", "F₂ is taken as no richer than at 1000 K and 1 bar, and all else is at 0 K. With the Fermi level less than 0.98 eV above the valence-band top its energy is below zero, so it would form until it had pushed the Fermi level back.", "Only the nearest neighbours are listed, so longer bonds may be left out. HSE06 often makes so wide a gap too narrow, by a few tenths of an eV or, in the widest, by over 2 eV, so levels may lie further from one edge or both than is given, and one just inside the true gap may be missed. The edges' error also passes into the formation energies of charged states, and of those with a shallow or localised carrier.", "The remaining notes are on the crystal's structure and ground state.", "Learned potentials relaxed some other structures of this formula and put them higher, and DFT didn't calculate them, so one may still be lower."], "on_the_method": {"known_error": "Twenty donors' levels were 0.15 eV from measured ones on average, but the seven deeper than 0.1 eV were 0.4 off and the worst 1.4; formation energies were 0.5 eV off for Schottky and Frenkel pairs, nearly all in halides, and a like calculation of neutral oxygen vacancies was 0.8 eV off."}}, "run_times": {"this_property": ["Our DFT code, r²SCAN single point (28 atoms, 18 k-points): 20 s on 4 vCPUs (AMD EPYC).", "Our DFT code, r²SCAN single point (28 atoms, 48 k-points): 13 s on 16 vCPUs (AMD EPYC).", "Our DFT code, r²SCAN single point with band energies, 2 runs (28 atoms, 18 k-points): 13 s (bands at 19 k-points) and 23 s (bands at 44 k-points) on 16 vCPUs (AMD EPYC).", "Our DFT code, HSE06 single point with band energies (28 atoms, 18 k-points, bands at 1 k-point): 3.7 min on 32 vCPUs (AMD EPYC).", "Our DFT code, r²SCAN single point with band energies (28 atoms, 32 k-points, bands at 4 k-points): 14 s on 16 vCPUs (AMD EPYC).", "Our DFT code, r²SCAN DFPT Γ-point phonons, permittivity and Born charges with their ground state (28 atoms, 24 k-points, further k-points of its own for the field's response): 1.8 min on 16 vCPUs (AMD EPYC).", "pydefect, finite-size charge corrections, 15 runs: 2 to 3 s each on 4 vCPUs (Intel Xeon), summing to 33 s.", "Its runs, timed or not, include those on the perfect crystal, and any on an element, but not those behind its hull of competing phases."]}}